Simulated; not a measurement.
{"formula": "Y2TiPt3Si4", "space_group": "P-4m2", "property": "plasma frequency and Fermi velocity", "method": {"name": "r²SCAN", "program": "The DFT code and BoltzTraP2 26.3.1", "known_error": "In our tests on 28 metals, its plasma frequencies missed the measured ones by 13% in the median and were mostly too high, most of all in the magnets Fe and FeSn, at 1.7 and 2.6 times the measured."}, "notes": ["BoltzTraP2 interpolated the bands from 765 irreducible k-points. The sums over the Fermi surface are at 300 K, without spin–orbit coupling. The plasma frequency is Drude's, unscreened. All electrons are taken to have one mean free path λ, which isn't calculated. Correlations that make electrons heavier are left out."], "structure": {"cell": {"a": 4.099, "c": 10.387}, "sites": [["Y", "2g", 0, 0.5, 0.2557], ["Ti", "1a", 0, 0, 0], ["Pt", "1b", 0.5, 0.5, 0], ["Pt", "2g", 0, 0.5, 0.6228], ["Si", "1c", 0.5, 0.5, 0.5], ["Si", "1d", 0, 0, 0.5], ["Si", "2g", 0, 0.5, 0.8557]], "relaxed_in": "r²SCAN", "starting_structure": "a calculated one from the Alexandria database"}, "values": {"plasma_frequency_eV": 3.26, "rms_fermi_velocity_1e5_m_per_s": 4.82, "resistivity_times_mean_free_path_1e-16_ohm_m2": 24.8, "lowest_plasma_frequency_eV": 1.13, "highest_plasma_frequency_eV": 3.92, "resistivity_times_mean_free_path_along_best_axis_1e-16_ohm_m2": 17.6, "resistivity_times_mean_free_path_along_worst_axis_1e-16_ohm_m2": 135}, "ground_state": {"method": "r²SCAN", "program": "dft", "energy_above_hull_meV_per_atom": 29, "magnetic_order": "none"}, "notes_on_the_results": {"notes": ["The plasma frequency is 3.92 eV in the ab plane and 1.13 along c, with a root mean square of 3.26. On their own k-mesh, these sums have 0.31 states per eV and atom at the Fermi level.", "The resistivity times λ is 17.6 × 10⁻¹⁶ Ω m² in the ab plane and 135 along c, with a harmonic mean of 24.8."]}, "run_times": {"this_property": ["r²SCAN single point with band energies (10 atoms, 256 k-points, bands at 50 k-points): 25 s on 4 vCPUs (AMD EPYC).", "r²SCAN single point with band energies, 6 runs (10 atoms, 256 k-points): from 10 s (bands at 126 k-points) to 25 s (bands at 765 k-points) on 16 vCPUs (AMD EPYC), summing to 1.9 min.", "BoltzTraP2, band interpolation and Boltzmann transport, 4 runs (10 atoms, 7 bands): from 2 s (50 irreducible k-points) to 6 s (765 irreducible k-points) on 4 vCPUs (AMD EPYC), summing to 14 s.", "Together these used 33 vCPU-minutes."]}}